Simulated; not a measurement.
{"formula": "Fe2AlSi", "space_group": "Pm-3m", "property": "magnetic ordering temperature, exchange couplings and magnons", "method": {"name": "r²SCAN linear response, with a classical Monte Carlo", "program": "The DFT code and UppASD 6.0.2"}, "notes": ["The spins are turned slightly, with all the electrons free to relax, and the energy is mapped on E = −Σ J e·e over pairs of unit vectors, so a positive J favours parallel spins.", "The Curie–Weiss temperature is much rougher than an ordering temperature, and can have the wrong sign where couplings compete.", "A coupling's neighbours are the number of such pairs that an atom of its first site has, on average.", "The remaining notes are on the crystal's structure and ground state.", "r²SCAN puts the magnetic metals Cr, Fe and Co too low in energy beside many of their compounds, so one that has been made can seem unstable, most of all where that element is among its competing phases."], "caution": "Some of these results are doubtful; see the notes after them.", "values": {"curie_temperature_K": 18, "mean_field_temperature_K": 21, "curie_weiss_temperature_K": 21, "model_keeps_the_order": true, "magnon_bandwidth_meV": 97, "mean_spins_with_what_they_induce_μB": {"Fe": 0.19}, "chief_couplings": [{"pair": "Fe–Fe", "distance_Å": 2.69, "neighbours": 3, "J_meV": -0.35}, {"pair": "Fe–Fe", "distance_Å": 2.87, "neighbours": 3, "J_meV": -0.67}, {"pair": "Fe–Fe", "distance_Å": 3.81, "neighbours": 3, "J_meV": 0.41}, {"pair": "Fe–Fe", "distance_Å": 3.93, "neighbours": 6, "J_meV": 0.14}, {"pair": "Fe–Fe", "distance_Å": 4.06, "neighbours": 3, "J_meV": -0.03}, {"pair": "Fe–Fe", "distance_Å": 4.66, "neighbours": 1, "J_meV": 0.23}, {"pair": "Fe–Fe", "distance_Å": 6.18, "neighbours": 12, "J_meV": 0.13}, {"pair": "Fe–Fe", "distance_Å": 6.26, "neighbours": 12, "J_meV": 0.1}]}, "structure": {"cell": {"a": 5.561}, "sites": [["Fe", "8g", 0.2579, 0.2579, 0.2579], ["Al", "1a", 0, 0, 0], ["Al", "3d", 0.5, 0, 0], ["Si", "1b", 0.5, 0.5, 0.5], ["Si", "3c", 0, 0.5, 0.5]], "relaxed_in": "r²SCAN", "starting_structure": "a calculated one from the Open Quantum Materials Database"}, "ground_state": {"method": "r²SCAN", "program": "dft", "energy_above_hull_meV_per_atom": 29, "magnetic_order": "ferromagnetic", "kind_of_order_is_decided_in_this_method": false}, "notes_on_the_results": {"notes": ["No d or f shell in it has a moment of over 0.25 μB, so the model takes the atoms with the largest moments for its spins. Such moments needn't act as rigid spins, so its temperatures may be far off.", "In this calculation it is a metal.", "All of one atom's couplings add up to: Fe +5.39 meV. The model fades them out between 12 and 24 Å, and each sum is of the faded ones, though the chief couplings are given whole. Couplings that aren't listed change these sums markedly.", "In the model this order is stable against every small turn, so no spiral, canting or other order lies lower.", "Moments this small change their size as they turn, which the model leaves out, so the temperatures may be wrong by a factor of two or more. Couplings that oppose this order cancel 50% of those that favour it. The Monte Carlo's figure is sensitive to errors in that share.", "The magnons are from linear spin-wave theory without anisotropy, and the stiffness D of ħω = Dq² is 369 meV Å². That is an exchange stiffness A of 1.3 pJ/m. But the long waves depend too much on distant couplings for that to be given as a value. The higher magnons would be broadened by the electrons' spin flips. The model holds these small moments at a fixed size, so its magnons may be far off.", "The response is on a k-mesh of 500 points, with a smearing of 0.1 eV.", "A metal's distant couplings converge slowly. In our test on 142 metals of up to 16 atoms, by the force theorem, a k-mesh 1.5 times as fine, with the couplings faded out by 36 Å, changed the mean-field temperature by a median 1%. It changed those stiffnesses and magnon speeds that we would give as values by a median 3%, and one in ten by over 14%, and it reversed the order's stability against small turns in 9 of the metals.", "The remaining notes are on the crystal's structure and ground state.", "The magnetic order is undecided, since the lowest states are too close to rank with confidence. DFT often gives a metal weak moments that the real one lacks, so this one's may not be real."]}, "run_times": {"this_property": ["r²SCAN single point (16 atoms, 5×5×5 k-mesh, spin-polarised, light settings): 7 s on 4 vCPUs (AMD EPYC).", "r²SCAN single point with exchange couplings (16 atoms, 500 k-points, spin-polarised): 11 min on 8 vCPUs (Intel Xeon).", "UppASD, classical Heisenberg Monte Carlo temperature scan with the model's ground state and spin waves (8 spins and 10,860 couplings per cell, supercells of some thousands of spins): 6.3 min on 4 vCPUs (AMD EPYC).", "Together these used 1.9 vCPU-hours."]}}